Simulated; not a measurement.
{"formula": "SrCaGe", "space_group": "Pnma", "property": "spin–orbit splittings at the band edges", "method": {"name": "r²SCAN with spin–orbit coupling", "program": "dft", "known_error": "In our tests on 11 semiconductors with no atom heavier than tellurium, r²SCAN's split-off energies were typically 5% under the measured ones (in Carrier and Wei, arXiv:cond-mat/0403409), while its gaps are usually too narrow, and its spin splittings have had only one test against measurement (Sakano et al., arXiv:1205.3005)."}, "notes": ["The bands, and so the gap, were made self-consistent with spin–orbit coupling, with no atom moved.", "The crystal has an inversion, which with time reversal keeps every level twofold, so no band's spins are split.", "Coordinates of k are in the reciprocal axes of the conventional cell."], "structure": {"cell": {"a": 8.122, "b": 4.95, "c": 9.112}, "sites": [["Sr", "4c", 0.0217, 0.25, 0.1788], ["Ca", "4c", 0.1474, 0.25, 0.5747], ["Ge", "4c", 0.268, 0.25, 0.8953]], "relaxed_in": "r²SCAN", "starting_structure": "a measured one from the Crystallography Open Database"}, "values": {"r²SCAN_gap_without_the_coupling_eV": 0.74, "r²SCAN_gap_with_the_coupling_eV": 0.73, "valence_top_at": "near k = (0, 0.04, 0)", "conduction_bottom_at": "Γ", "valence_spin_splitting_meV": 0, "valence_spin_splitting_coefficient_α_eV_Å": 0, "conduction_spin_splitting_meV": 0, "conduction_spin_splitting_coefficient_α_eV_Å": 0}, "ground_state": {"method": "r²SCAN", "program": "dft", "energy_above_hull_meV_per_atom": 0, "magnetic_order": "none"}, "notes_on_the_results": {"notes": ["Without the coupling, neither edge is a threefold level that lies clear of the other bands, so no split-off energy is given.", "The remaining notes are on the crystal's structure and ground state.", "At its size, the gap in r²SCAN is typically 20 to 40% too narrow, by our tests, and can be under half the real one."]}, "run_times": {"this_property": ["r²SCAN+SOC single point with band energies (12 atoms, 54 k-points, with a search for the band edges): 2.7 min on 16 vCPUs (AMD EPYC)."]}}